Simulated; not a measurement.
{"title": "Selective deposition: H₂ [hydrogen] on what RuCpEt(CO)₂ [dicarbonyl(cyclopentadienyl)(ethyl)ruthenium] leaves on hydroxylated monoclinic ZrO₂(-111), with 4.5 bridging OH per nm²", "notation": "A star marks what is bound to the surface. Cp is cyclopentadienyl, Et is ethyl and CO is carbonyl. Where an atom is called the face's, it may be the fragment's.", "series": [{"series": "Selective deposition: H₂ [hydrogen] on what RuCpEt(CO)₂ [dicarbonyl(cyclopentadienyl)(ethyl)ruthenium] leaves on each surface", "what_changes": "the surface"}, {"series": "Selective deposition: H₂ [hydrogen] on what each precursor leaves on hydroxylated monoclinic ZrO₂(-111), with 4.5 bridging OH per nm²", "what_changes": "the precursor"}, {"series": "Selective deposition: each co-reactant on what RuCpEt(CO)₂ [dicarbonyl(cyclopentadienyl)(ethyl)ruthenium] leaves on hydroxylated monoclinic ZrO₂(-111), with 4.5 bridging OH per nm²", "what_changes": "the co-reactant"}], "method": {"slab": "The slab was cut from the bulk crystal, with 3 trilayers, of which the lowest is held. Water was split on it, at places that were sought with the learned potential PET-MAD and ranked in r²SCAN+rVV10. Its back has the same ending, which is held too. It carries the product of the fastest first reaction that was found, O–H* + RuCpEt(CO)₂ → O–RuEt(CO)₂* + CpH. For this record DFT relaxed all but the 45 held atoms of the slab's 137 (RuZr₃₆C₄H₁₆O₈₀), in a periodic cell of 11.97 by 12.18 Å at 114° (1.33 nm²) that is 30 Å high.", "dft": "Plane-wave PAW DFT, with a cutoff of 540 eV (around which the plane waves fade out), the Γ point alone, Gaussian smearing of 0.01 eV and a dipole correction. Each gas is one molecule in a box, at the same cutoff. Structures were converged on r²SCAN+rVV10's own forces, to 0.03 eV/Å unless a doubt says otherwise, by our optimiser, in which a learned potential only chooses the next point. Each energy is then a single point with a search for lower electronic states, magnetic ones included. The values in HSE06-D3(BJ), optB88-vdW, rev-vdW-DF2 and ωB97M-V are such single points on r²SCAN+rVV10's structures, and not those methods' own minima or saddles.", "search_for_poses": "The bound state is the lowest unreacted one that the searches for reactions met, so only places near the reacting sites were tried.", "search_for_reactions": "The sorts of reaction were chosen by rule, from the molecule's groups and the face's sites. Each was searched with the potential PET-MAD (PET-MAD-S 1.6, learned from r²SCAN without spin), with D3(BJ) added, from many docked starts at a few sites of each kind, by climbing from half-made bonds and by driving them. A second search with a learned potential proposed further paths. DFT followed the likeliest paths of the likeliest sorts, going by their tops and by how firmly their products are held. A product is its own path's, and a lower one may lie at another site. A saddle has a negative curvature in DFT, and was followed down on both sides. No barrier was searched for between the gas, the bound state and a path's own start. A lower path, or another reaction altogether, may exist.", "warnings": "The optimiser's points go through the program's interface for dynamics, which can warn of a trajectory's energy whenever the search jumps to an unrelated structure. A real change of electronic state at a given structure shows against its single point, and is then listed as a doubt.", "states": "All of these are r²SCAN+rVV10's, unless a key names another method. An atom's number is its place in the cell, and a bonded neighbour is any atom within about 1.3 times the sum of the covalent radii, which at a saddle can be a mere contact. Energies count from the surface before the step, with any arriving gas far away. An imaginary wavenumber is from DFT's curvature along a direction that the optimiser's model gave, so its size is a lower limit. A slab's gap and edges are those of the whole thin slab at its k-points, surface states and underside included, so they aren't the material's own. Where a molecule has no bound empty level, its LUMO is a state of its box. The dipole is the whole cell's, and is positive where its positive end is on top. Lists of vibrations hold the other atoms still, and so can give a smaller imaginary one. Positions are those of the molecule and the atoms that hold it, with the vacuum along +z."}, "known_errors": ["This method's transition states missed our check against measurements: r²SCAN+rVV10 put 18 of 19, mostly of small molecules on silicon and metals, lower against the gas than experiments do, and was off by 0.38 eV on average (76% of their mean size, or 3.7 decades in a rate at 250 °C), and rev-vdW-DF2 by 0.30 eV (59%). A second check judged r²SCAN+rVV10's mean errors by pass marks that we fixed beforehand. Its measurements are mostly of small molecules, and its desorptions mostly of weakly bound ones, near 200 K. The 55 free-energy barriers to desorption from metals were 22% off, mostly too high, which passes, but is no better than guessing one value for all (rev-vdW-DF2 was 30% off, mostly too low, and misses). Without Au and Ag r²SCAN+rVV10's error is 32%, which would miss. The 31 on bare oxides and graphite were 18% off, which passes (rev-vdW-DF2 was 29% off, and misses). The 20 prefactors of desorption were 1.5 decades off, mostly too high, which only just passes, but is no better than guessing one value for all. The 16 free-energy barriers to a first reaction on metals were 26% off, mostly too low, which misses (rev-vdW-DF2 was 26% off, mostly too low, and misses). The 14 free-energy barriers to a layer's decomposition on metals were 51% off, mostly too high, which misses, and is no better than guessing one value for all (rev-vdW-DF2 was 50% off, and misses). The worst was four times too high, in a perfect layer that left its fragments no free site, and 3 more layers gave no value. The 10 chances that a precursor reacts at a collision were 4.2 decades off, too high in 8, which misses, and is no better than guessing one value for all (rev-vdW-DF2 was 4.0 decades off, too high in 8, and misses). About half of those references are our estimates from the dose that saturates a face, whereas the calculation is for its best site. The 12 chances that H₂ or CH₄ reacts at a collision with a metal were 1.6 decades off, too high in 12, which passes (rev-vdW-DF2 was 1.0 decades off, too high in 10, and passes). The 43 full layers' densities were 27% off, which misses. On metals the outcome was right for 42 of 43 molecules that react on heating, and 18 of 27 that leave whole, which misses. Another 5 of its slowest cases hadn't ended. No rate was checked for a precursor of Mo, Ru or Hf, on a native oxide, or for any precursor on a layer.", "In r²SCAN+rVV10, 39 bound states moved by 0.02 eV on average (1% of the binding), and by 0.2 eV at most. The tops of 34 fastest reactions moved by 0.11 eV (11% of the barrier): four were lower by 0.1 to 0.5 eV, and three were higher, the worst by 0.8 and 1.2 eV. Once a slower reaction's top fell by 0.5 eV, which made it the fastest. Both searches share their potentials and their rules for sites, so they can miss the same path.", "Outside the rates, energies are electronic ones, extrapolated to no smearing, with no zero-point, thermal or entropy terms and no spin–orbit coupling. They hold for this slab and coverage, and the slab's size wasn't varied for this case.", "The face is one ideal slab, without steps, defects or impurities other than any that its description names, and it carries one such molecule in each cell.", "These are calculated steps on ideal slabs, and no forecast of whether or where a film grows, even where the methods agree. A rule that we built on such steps called 22 of 50 published cases of selective deposition rightly (44%), where always saying “no selectivity” gets 25."], "doubts": ["The fragment is taken as given. By r²SCAN+rVV10 at 250 °C and 10 Pa it forms at 10^-7.6 s⁻¹ for each site. That first reaction has doubts of its own."], "binding": {"value": {"quantity": "adsorption energy, which is negative where it binds. With its sign turned it's the barrier to desorption, if none lies in the way of adsorption", "eV": {"r²SCAN+rVV10": -0.08, "HSE06-D3(BJ)": -0.11, "optB88-vdW": -0.1, "rev-vdW-DF2": -0.08, "ωB97M-V": -0.1}, "agreement": "The slab's 5 methods with dispersion agree on the sign, and span 0.03 eV, about a value near zero."}, "held_by": "no bond or hydrogen bond, going by distances", "shortest_distances_Å": {"its H to the face's O": 2.76}, "states": {"the surface alone": {"bonded_neighbours_Å": {"O116": "H122 0.99, Zr104 2.19, Zr93 2.20", "H125": "O119 0.96"}, "bader_charges_e": {"O116": -1.31, "H125": 0.56}, "gap_eV": {"r²SCAN+rVV10": 2.73, "HSE06-D3(BJ)": 3.69}, "band_edges_from_the_vacuum_eV": {"r²SCAN+rVV10": {"highest_filled": -6.04, "lowest_empty": -3.31}, "HSE06-D3(BJ)": {"highest_filled": -6.62, "lowest_empty": -2.93}}, "dipole_e_Å": -0.41}, "the free molecule": {"bonded_neighbours_Å": {"H138": "H139 0.74"}, "bader_charges_e": {"H138": 0.0}, "homo_lumo_gap_eV": {"r²SCAN+rVV10": 10.91, "HSE06-D3(BJ)": 11.49}}, "the bound molecule": {"bonded_neighbours_Å": {"O116": "H122 0.99, Zr104 2.19, Zr93 2.20", "H125": "O119 0.96", "H138": "H139 0.74"}, "bader_charges_e": {"O116": -1.31, "H125": 0.56, "H138": 0.01, "sum over the atoms from the gas": 0.0}, "gap_eV": {"r²SCAN+rVV10": 2.73, "HSE06-D3(BJ)": 3.69}, "dipole_e_Å": -0.41}}, "vibrations": {"method": "r²SCAN+rVV10, harmonic, with imaginary wavenumbers written as negative", "moving_atoms": "H2", "zero_point_energy_less_the_reactants_eV": 0.05, "wavenumbers_per_cm": [4376, 267, 171, 162, 116, 87]}, "positions_Å": "Zr93 0.82 -5.61 14.04; Zr104 -2.04 -3.88 14.78; O116 -0.23 -4.67 15.73; O119 1.73 -7.96 16.04; H122 0.29 -3.92 16.10; H125 1.30 -7.21 16.47; H138 1.27 -5.25 17.97; H139 1.64 -5.62 18.50"}, "reactions": [{"sort": "transfer of its hydrogen to the fragment's Et", "equation": "RuEt(CO)₂* + H₂ → RuH(CO)₂* + C₂H₆", "reacting_bonds": {"where_the_path's_search_began": "at the grafted Ru, with the molecule's hydrogen going straight to the Et", "bonds_to_form": ["H139–C128", "Ru126–H138"], "bonds_to_break": ["H138–H139", "Ru126–C128"]}, "outcome": "One saddle was found on the path. The product has a lower form, which DFT relaxed from another start, and the way to it wasn't calculated. DFT relaxed another start at this site to a minimum with the by-product still adsorbed, and that gives the products on the surface. No way to it was joined. The by-product was then taken away and the rest relaxed by DFT, with no saddle for its leaving searched for.", "doubts": ["Some of these results are doubtful; see the notes after them."], "values": [{"quantity": "barrier, from the bound molecule to the highest saddle", "eV": {"r²SCAN+rVV10": 0.78, "HSE06-D3(BJ)": 0.77, "optB88-vdW": 0.93, "rev-vdW-DF2": 0.85, "ωB97M-V": 0.62}, "agreement": "The slab's 5 methods with dispersion span 0.31 eV, or 40% of r²SCAN+rVV10's value."}, {"quantity": "energy of the highest saddle, from the reactants apart", "eV": {"r²SCAN+rVV10": 0.7, "HSE06-D3(BJ)": 0.66, "optB88-vdW": 0.83, "rev-vdW-DF2": 0.77, "ωB97M-V": 0.51}, "agreement": "The slab's 5 methods with dispersion agree on the sign, and span 0.32 eV, or 46% of r²SCAN+rVV10's value."}, {"quantity": "reaction energy with all the products on the surface, from the reactants apart", "eV": {"r²SCAN+rVV10": -0.76, "HSE06-D3(BJ)": -0.91, "optB88-vdW": -0.65, "rev-vdW-DF2": -0.64, "ωB97M-V": -0.89}, "agreement": "The slab's 5 methods with dispersion agree on the sign, and span 0.27 eV, or 36% of r²SCAN+rVV10's value."}, {"quantity": "reaction energy with the by-product in the gas, from the reactants apart", "eV": {"r²SCAN+rVV10": -0.39, "HSE06-D3(BJ)": -0.5, "optB88-vdW": -0.26, "rev-vdW-DF2": -0.36, "ωB97M-V": -0.49}, "agreement": "The slab's 5 methods with dispersion agree on the sign, and span 0.24 eV, or 62% of r²SCAN+rVV10's value."}, {"quantity": "the same, with the product in its settled form", "eV": {"r²SCAN+rVV10": -0.71, "HSE06-D3(BJ)": -0.87, "optB88-vdW": -0.57, "rev-vdW-DF2": -0.65, "ωB97M-V": -0.9}, "agreement": "The slab's 5 methods with dispersion agree on the sign, and span 0.33 eV, or 46% of r²SCAN+rVV10's value."}, {"quantity": "desorption energy of the by-product, which includes the surface's relaxation afterwards, with no barrier searched for", "eV": {"r²SCAN+rVV10": 0.37, "HSE06-D3(BJ)": 0.41, "optB88-vdW": 0.39, "rev-vdW-DF2": 0.28, "ωB97M-V": 0.4}, "agreement": "The slab's 5 methods with dispersion agree on the sign, and span 0.13 eV, or 35% of r²SCAN+rVV10's value."}], "states": [{"state": "the path's start", "is": "a minimum", "energy_eV": 0.58, "lengths_Å": {"H139–C128": 2.39, "Ru126–H138": 1.92, "H138–H139": 0.8, "Ru126–C128": 2.16}, "other_bonds_since_the_reactants": "Zr105–O118 and Ru126–H139 formed"}, {"state": "the saddle", "is": "a saddle", "energy_eV": 0.7, "lengths_Å": {"H139–C128": 2.06, "Ru126–H138": 1.67, "H138–H139": 1.2, "Ru126–C128": 2.22}, "angles_deg": {"H138–H139–C128": 141, "Ru126–C128–H139": 44, "H139–H138–Ru126": 65, "C128–Ru126–H138": 105}, "imaginary_wavenumber_per_cm": 525, "bonded_neighbours_Å": {"Ru126": "H139 1.60, H138 1.67, C136 1.85, C134 1.96, C128 2.22, O118 2.10, O108 2.11", "C128": "H133 1.09, H132 1.10, C127 1.52, Ru126 2.22", "H138": "Ru126 1.67", "H139": "Ru126 1.60"}, "bader_charges_e": {"Ru126": 1.04, "C128": -0.15, "H138": -0.19, "H139": 0.02}, "gap_eV": {"r²SCAN+rVV10": 3.28, "HSE06-D3(BJ)": 4.35}, "dipole_e_Å": -0.02, "other_bonds_since_the_reactants": "Zr105–O118 formed"}, {"state": "the path's end", "is": "a minimum", "energy_eV": -0.25, "lengths_Å": {"H139–C128": 1.14, "Ru126–H138": 1.69, "H138–H139": 2.39, "Ru126–C128": 2.64}, "bonded_neighbours_Å": {"Ru126": "H138 1.69, H139 1.91, C136 1.85, C134 1.93, O118 2.00, O108 2.09", "C128": "H132 1.09, H133 1.09, H139 1.14, C127 1.52", "H138": "Ru126 1.69, Zr98 2.27", "H139": "C128 1.14, Ru126 1.91"}, "bader_charges_e": {"Ru126": 1.09, "C128": -0.01, "H138": -0.38, "H139": -0.06}, "gap_eV": {"r²SCAN+rVV10": 3.06, "HSE06-D3(BJ)": 4.21}, "dipole_e_Å": 0.03, "other_bonds_since_the_reactants": "Zr98–H138, Zr105–O118 and Ru126–H139 formed"}, {"state": "the leaving gas", "is": "a molecule of C₂H₆", "lengths_Å": {"H139–C128": 1.09}, "bonded_neighbours_Å": {"C128": "H133 1.09, H132 1.09, H139 1.09, C127 1.52", "H139": "C128 1.09"}, "bader_charges_e": {"C128": 0.06, "H139": -0.02}, "homo_lumo_gap_eV": {"r²SCAN+rVV10": 8.37, "HSE06-D3(BJ)": 8.77}}, {"state": "the settled product", "bonded_neighbours_Å": {"Ru126": "H138 1.57, C136 1.86, C134 1.86, O118 1.97, O108 2.11", "H138": "Ru126 1.57"}, "bader_charges_e": {"Ru126": 0.95, "H138": -0.1}, "gap_eV": {"r²SCAN+rVV10": 3.01, "HSE06-D3(BJ)": 3.99}, "dipole_e_Å": -0.42}, {"state": "the products together on the surface", "bonded_neighbours_Å": {"Ru126": "H138 1.58, C136 1.79, C134 1.88, O118 1.97, O108 2.13", "C128": "H132 1.09, H133 1.09, H139 1.09, C127 1.52", "H138": "Ru126 1.58", "H139": "C128 1.09"}, "bader_charges_e": {"Ru126": 0.94, "C128": 0.03, "H138": -0.08, "H139": -0.01}, "gap_eV": {"r²SCAN+rVV10": 2.95, "HSE06-D3(BJ)": 4.01}, "dipole_e_Å": -0.24}, {"state": "the product without its by-product", "bonded_neighbours_Å": {"Ru126": "H138 1.58, C136 1.80, C134 1.88, O118 1.97, O108 2.11", "H138": "Ru126 1.58"}, "bader_charges_e": {"Ru126": 0.93, "H138": -0.07}, "gap_eV": {"r²SCAN+rVV10": 2.87, "HSE06-D3(BJ)": 3.92}, "dipole_e_Å": -0.33}], "vibrations_at_its_top": {"method": "r²SCAN+rVV10, harmonic, with imaginary wavenumbers written as negative", "moving_atoms": "C2H7", "zero_point_energy_less_the_reactants_eV": 0.12, "wavenumbers_per_cm": [3098, 3072, 3061, 3005, 2996, 2154, 1923, 1490, 1489, 1486, 1401, 1293, 1203, 1058, 1000, 961, 858, 765, 686, 556, 447, 259, 248, 143, 90, 61, -447]}, "positions_Å": {"the saddle": "O108 3.65 -2.23 15.03; O118 2.24 -0.47 15.89; Ru126 2.88 -2.14 16.99; C127 4.41 -4.05 19.05; C128 4.35 -3.69 17.58; H129 5.21 -4.78 19.23; H130 3.48 -4.50 19.39; H131 4.61 -3.19 19.68; H132 4.19 -4.60 17.00; H133 5.28 -3.24 17.23; C134 4.23 -1.05 17.91; C136 1.89 -2.02 18.55; H138 1.61 -3.00 16.33; H139 2.38 -3.66 16.98", "the product without its by-product": "O108 3.55 -2.08 15.16; O118 1.24 -2.34 16.29; Ru126 2.85 -1.49 17.07; C134 4.45 -0.97 17.91; C136 2.08 0.02 17.65; H138 2.34 -1.79 18.53"}, "notes_on_the_results": {"doubts": ["The path's start lies 0.67 eV above the adsorbed complex. No path up to it was converged, so a higher saddle may lie there."]}}], "rates": {"about": "Rates are by transition-state theory, from each named method's energies on r²SCAN+rVV10's structures, with a value for each temperature. The spread is the range of the methods' logarithms. rev-vdW-DF2 and optB88-vdW are close kin, so their agreement shows little. Gases are ideal, with their translation, rigid rotation, symmetry number and spin. Calculated vibrations are r²SCAN+rVV10's harmonic ones, of the whole molecule and of the surface's light atoms that it engages. A small imaginary one counts as real, and any under 50 cm⁻¹ is raised to that. Every site is taken to cover 0.2 nm², to match the calculated one, to ignore its neighbours and to trap each molecule that strikes it while it's empty. Desorption follows from that by detailed balance. “At once” marks a constant over kT/h, about 10¹³ s⁻¹, where this theory fails and no spread is given. A reaction's rate is how fast an unreacted site is converted for good, if that were its only reaction. A product can fall back until its by-product leaves, or until a further step uses it up, which is assumed to take a second. Only the time that a site spends unreacted is counted, so a rate can exceed that step's. The rate includes the wait for a molecule, so it can't exceed the collisions, and methods that all reach that limit may still differ on the barrier. Tunnelling, other conformers and a weakly bound molecule's free gliding are left out, so the spread isn't the whole error. These are single steps on an ideal face, and not rates of growth.", "celsius": [150, 250, 350, 450], "gas_pressure_Pa": 10, "log10_collisions_with_a_site_per_second": [5.3, 5.2, 5.2, 5.1], "the_whole_molecule": {"vibrations": "calculated", "entropy_of_adsorption_J_per_mol_K_at_250_C_and_1_bar": -68, "desorption": {"log10_prefactor_per_second_at_250_C": 12.5, "arrhenius_activation_energy_eV_at_250_C": {"optB88-vdW": 0.01, "HSE06-D3(BJ)": 0.02, "ωB97M-V": 0.01}, "log10_rate_constant_per_second": {"r²SCAN+rVV10": [12.6, 12.6, 12.6, 12.6], "rev-vdW-DF2": [12.7, 12.7, 12.6, 12.6], "optB88-vdW": [12.4, 12.4, 12.4, 12.4], "HSE06-D3(BJ)": [12.3, 12.4, 12.4, 12.4], "ωB97M-V": [12.4, 12.4, 12.4, 12.4], "spread": [0.4, 0.3, 0.2, 0.2]}}, "log10_share_of_sites_taken_if_it_did_not_react": {"r²SCAN+rVV10": [-7.4, -7.4, -7.4, -7.4], "rev-vdW-DF2": [-7.4, -7.5, -7.5, -7.4], "optB88-vdW": [-7.1, -7.2, -7.3, -7.3], "HSE06-D3(BJ)": [-7.0, -7.1, -7.2, -7.2], "ωB97M-V": [-7.1, -7.2, -7.3, -7.3], "spread": [0.4, 0.4, 0.3, 0.2]}}, "reactions": [{"equation": "RuEt(CO)₂* + H₂ → RuH(CO)₂* + C₂H₆", "vibrations": "calculated", "over_its_transition_state_from_the_bound_molecule": {"log10_prefactor_per_second_at_250_C": 10.3, "arrhenius_activation_energy_eV_at_250_C": {"r²SCAN+rVV10": 0.77, "rev-vdW-DF2": 0.83, "optB88-vdW": 0.91, "HSE06-D3(BJ)": 0.75, "ωB97M-V": 0.6}, "log10_rate_constant_per_second": {"r²SCAN+rVV10": [1.1, 2.9, 4.1, 4.9], "rev-vdW-DF2": [0.4, 2.3, 3.5, 4.5], "optB88-vdW": [-0.6, 1.5, 2.9, 3.9], "HSE06-D3(BJ)": [1.3, 3.0, 4.2, 5.0], "ωB97M-V": [3.1, 4.5, 5.4, 6.1], "spread": [3.7, 3.0, 2.5, 2.2]}}, "log10_reverse_rate_constant_per_second": {"r²SCAN+rVV10": [-4.8, -1.7, 0.4, 1.9], "rev-vdW-DF2": [-4.1, -1.2, 0.8, 2.3], "optB88-vdW": [-5.0, -1.9, 0.2, 1.7], "HSE06-D3(BJ)": [-6.1, -2.7, -0.5, 1.1], "ωB97M-V": [-4.1, -1.2, 0.8, 2.3], "spread": [2.0, 1.5, 1.3, 1.2]}, "desorption_of_its_by_product": {"log10_prefactor_per_second_at_250_C": 14.3, "arrhenius_activation_energy_eV_at_250_C": {"r²SCAN+rVV10": 0.27, "rev-vdW-DF2": 0.17, "optB88-vdW": 0.29, "HSE06-D3(BJ)": 0.31, "ωB97M-V": 0.3}, "log10_rate_constant_per_second": {"r²SCAN+rVV10": [11.0, 11.7, 12.1, 12.3], "rev-vdW-DF2": [12.2, 12.6, 12.8, 13.0], "optB88-vdW": [10.8, 11.5, 11.9, 12.2], "HSE06-D3(BJ)": [10.6, 11.3, 11.8, 12.1], "ωB97M-V": [10.7, 11.4, 11.8, 12.1], "spread": [1.6, 1.3, 1.0, 0.9]}}, "log10_chance_that_a_colliding_molecule_reacts_before_it_leaves": {"r²SCAN+rVV10": [-11.5, -9.7, -8.5, -7.6], "rev-vdW-DF2": [-12.3, -10.4, -9.1, -8.1], "optB88-vdW": [-13.0, -11.0, -9.6, -8.6], "HSE06-D3(BJ)": [-11.0, -9.3, -8.2, -7.4], "ωB97M-V": [-9.3, -8.0, -7.0, -6.4], "spread": [3.7, 3.0, 2.6, 2.2]}, "log10_rate_per_site_per_second": {"r²SCAN+rVV10": [-6.2, -4.5, -3.4, -2.5], "rev-vdW-DF2": [-7.1, -5.2, -3.9, -3.0], "optB88-vdW": [-7.8, -5.8, -4.4, -3.4], "HSE06-D3(BJ)": [-5.7, -4.1, -3.0, -2.2], "ωB97M-V": [-4.0, -2.8, -1.9, -1.2], "spread": [3.8, 3.0, 2.5, 2.2]}}]}, "notes_on_the_results": {"doubts": ["Every OH bridges two Zr, whereas half of those on the like face of HfO₂ are terminal, so the two differ in their sites as well as their cation."]}, "run_times": ["r²SCAN+rVV10 relaxation, with the learned potential PET-MAD choosing the steps, 9 runs (131 to 139 atoms): 59 to 259 s each on 16 vCPUs (AMD EPYC, Intel Xeon).", "r²SCAN+rVV10 single point, with a search for lower electronic states, 12 runs (131 to 139 atoms): 101 to 394 s each on 16 vCPUs (AMD EPYC, Intel Xeon).", "r²SCAN+rVV10 relaxation of a molecule in the DFT code, with the learned potential PET-MAD choosing the steps, 2 runs (2 to 8 atoms): 13 to 36 s each on 8 vCPUs (AMD EPYC, Intel Xeon).", "r²SCAN+rVV10 single point of a molecule in the DFT code, with a search for lower electronic states, 2 runs (2 to 8 atoms): 18 to 60 s each on 8 vCPUs (AMD EPYC, Intel Xeon).", "search for the step's paths with the learned potential PET-MAD and D3(BJ) (139 atoms): 1,803 s on 16 vCPUs (Intel Xeon).", "first guesses at the step's saddles with the learned potential PET-MAD and D3(BJ) (139 atoms): 371 s on 16 vCPUs (Intel Xeon).", "searches for saddles and their ends with a learned potential, and not DFT, 3 runs (139 atoms): 6 to 226 s each on one shared H100.", "turning groups about their bonds, with no energies: 2 s on 4 vCPUs (Intel Xeon).", "checks of the proposed structures with the learned potential PET-MAD and D3(BJ) (139 atoms): 356 s on 8 vCPUs (Intel Xeon).", "r²SCAN+rVV10 search for saddles and their ends in the DFT code, with the learned potential PET-MAD choosing the steps (139 atoms): 747 s on 32 vCPUs (AMD EPYC).", "anneals by molecular dynamics, and relaxations with a learned potential, and not DFT (131 atoms): 58 s on one shared H100.", "rev-vdW-DF2 single point of a molecule in the DFT code, with a search for lower electronic states, 2 runs (2 to 8 atoms): 10 to 12 s each on 8 vCPUs (AMD EPYC).", "optB88-vdW single point of a molecule in the DFT code, with a search for lower electronic states, 2 runs (2 to 8 atoms): 10 to 11 s each on 8 vCPUs (AMD EPYC).", "HSE06-D3(BJ) single point of a molecule in the DFT code, with a search for lower electronic states, 2 runs (2 to 8 atoms): 9 to 16 s each on 8 vCPUs (AMD EPYC).", "ωB97M-V single point of a molecule in the DFT code, with a search for lower electronic states, 2 runs (2 to 8 atoms): 25 to 39 s each on 8 vCPUs (AMD EPYC).", "rev-vdW-DF2 single point, with a search for lower electronic states, 4 runs (131 to 139 atoms): 103 to 177 s each on 16 vCPUs (AMD EPYC, Intel Xeon).", "optB88-vdW single point, with a search for lower electronic states, 4 runs (131 to 139 atoms): 49 to 104 s each on 16 vCPUs (AMD EPYC, Intel Xeon).", "HSE06-D3(BJ) single point, with a search for lower electronic states, 4 runs (131 to 139 atoms): 512 to 921 s each on 16 vCPUs (AMD EPYC, Intel Xeon).", "ωB97M-V single point, with a search for lower electronic states, 4 runs (131 to 139 atoms): 2,235 to 3,802 s each on 16 vCPUs (AMD EPYC, Intel Xeon).", "rev-vdW-DF2 single points on 4 structures in the DFT code, with a search for lower electronic states (139 atoms): 287 s on 16 vCPUs (Intel Xeon).", "optB88-vdW single points on 4 structures in the DFT code, with a search for lower electronic states (139 atoms): 268 s on 16 vCPUs (AMD EPYC).", "HSE06-D3(BJ) single points on 4 structures in the DFT code, with a search for lower electronic states (139 atoms): 2,840 s on 16 vCPUs (Intel Xeon).", "ωB97M-V single points on 4 structures in the DFT code, with a search for lower electronic states (139 atoms): 7,730 s on 16 vCPUs (AMD EPYC).", "r²SCAN+rVV10 force constants by finite differences in the DFT code, 7 runs (131 to 139 atoms): 72 to 1,412 s each on 16 vCPUs (AMD EPYC, Intel Xeon).", "r²SCAN+rVV10 force constants by finite differences in the DFT code, 2 runs (2 to 8 atoms): 25 to 140 s each on 8 vCPUs (AMD EPYC)."]}